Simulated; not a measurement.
{"formula": "YRh4CuSn2", "space_group": "R-3m", "property": "Bader charges", "method": {"name": "r²SCAN, with Bader's analysis of the density", "program": "our DFT code", "known_error": "In our tests on over 100 crystals, our DFT code's and VASP's mean charges of an element differed by 0.01 e in the median, and by about 0.3 e at most, in perchlorates, where our DFT code's match a calculation with all the electrons."}, "notes": ["Sites are numbered by element in the order of the structure's list, and are given only where an element's atoms differ by 0.05 e or more.", "A Bader charge is not an oxidation state: in a salt it's usually smaller, and in an alloy it also counts how the atoms share the space.", "Our own script averages the atoms' charges, and gives any maximum of the density on a bond between two like atoms of a non-metal or metalloid to those atoms.", "Electrons between the atoms, as in an electride, count as an atom's unless the density has a maximum there.", "The values leave out spin–orbit coupling."], "structure": {"cell": {"a": 4.475, "c": 22.662}, "sites": [["Y", "3a", 0, 0, 0], ["Rh", "6c", 0, 0, 0.1271], ["Rh", "6c", 0, 0, 0.386], ["Cu", "3b", 0, 0, 0.5], ["Sn", "6c", 0, 0, 0.2444]], "relaxed_in": "r²SCAN", "starting_structure": "a calculated one from the Alexandria database"}, "values": {"mean_charges_e": {"Y": 1.64, "Rh": -0.73, "Cu": 0.21, "Sn": 0.54}, "charges_of_unlike_sites_e": {"Rh1": -0.6, "Rh2": -0.86}, "mean_basin_volumes_Å3": {"Y": 13.2, "Rh": 18.3, "Cu": 11.5, "Sn": 16.6}}, "ground_state": {"method": "r²SCAN", "program": "our DFT code", "energy_above_hull_meV_per_atom": 22, "magnetic_order": "none"}, "run_times": {"this_property": ["Our DFT code, r²SCAN single point with Bader charges (8 atoms, 864 k-points): 27 s on 4 vCPUs (AMD EPYC)."]}}